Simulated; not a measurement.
{"formula": "MgTiNiPt", "space_group": "F-43m", "property": "orbital make-up of the electronic states", "method": {"name": "r²SCAN, with Löwdin's projections of the states", "program": "our DFT code", "known_error": "In our tests on 61 crystals, our DFT code and VASP agreed within 0.05 eV on a centre and 1 point on a share nine times in ten, but another choice of orbitals often changes a share by 10 to 60% of itself, and typically moves a centre by 0.1 eV, or by 0.3 for an early metal's d and 0.7 for a metal's p."}, "notes": ["Our DFT code projects the states on free atoms' orbitals, made orthogonal by Löwdin's method, and our own script averages over energy, so counts and shares are approximate.", "A shell's centre is the mean energy of the middle 80% of its filled states, over all its element's atoms, and its marks are the means around their 10% and 90% points. Its count includes its share of the bonds, so a formally empty shell has one too.", "Energies are from the Fermi level, and states are counted down to −12 eV, or −17 for Ti 3d. A shell may have gaps between its marks, so its centre is a mean and needn't be a level. Weight in a distant band can pull a mark far out, and the centre too.", "Densities of states are of both spins, and are converged to about 5%, except beside narrow peaks and in dips. Those at the Fermi level are averaged over about 0.1 eV, so beside a steep edge they take in its tail.", "The rest of the states lies in shells that aren't named, such as most elements' outer s, or in no orbital, as between the atoms. Most metals' empty p shells aren't projected on, so their neighbours' counts and shares take in part of that weight.", "These states are calculated without spin–orbit coupling, which would split Pt 5d."], "caution": "The crystal's structure or ground state is in some doubt; see the notes after the results.", "structure": {"cell": {"a": 6.151}, "sites": [["Mg", "4a", 0, 0, 0], ["Ti", "4b", 0.5, 0.5, 0.5], ["Ni", "4c", 0.25, 0.25, 0.25], ["Pt", "4d", 0.75, 0.75, 0.75]], "relaxed_in": "r²SCAN", "starting_structure": "a calculated one from the Alexandria database"}, "values": {"filled_shells": {"Ti 3d": {"electrons_per_atom": 3.0, "centre_eV": -2.41, "lower_mark_eV": -5.0, "upper_mark_eV": -0.3}, "Ni 3d": {"electrons_per_atom": 8.9, "centre_eV": -2.14, "lower_mark_eV": -3.4, "upper_mark_eV": -1.1}, "Pt 5d": {"electrons_per_atom": 9.1, "centre_eV": -4.23, "lower_mark_eV": -5.2, "upper_mark_eV": -2.6}}, "states_at_the_fermi_level_per_eV_per_atom": 0.3, "mean_states_per_eV_per_atom_in_ranges_from_the_fermi_level": {"−1.5 to 0 eV": 0.62, "−0.3 to 0 eV": 0.58, "0 to 0.3 eV": 0.33, "0 to 1.5 eV": 0.93}, "shares_at_the_fermi_level_percent": {"Ti 3d": 41, "Ni 3d": 21, "Pt 5d": 13, "the rest": 25}, "states_at_the_fermi_level_per_eV_per_atom_of_its_element": {"Ti 3d": 0.5, "Ni 3d": 0.26, "Pt 5d": 0.16}}, "ground_state": {"method": "r²SCAN", "program": "our DFT code", "energy_above_hull_meV_per_atom": 71, "magnetic_order": "antiferromagnetic"}, "notes_on_the_results": {"notes": ["Within 1.5 eV of the Fermi level the density of states, per eV and atom and averaged over about 0.1 eV, is highest (2.35) at +1.40 eV. Within 1.5 eV of the Fermi level it is lowest (0.25) at +0.05 eV.", "The remaining notes are on the crystal's structure and ground state.", "Only some starts reach its moments, and DFT often gives such a metal moments that the real one lacks, so this one's may not be real."]}, "run_times": {"this_property": ["Our DFT code, r²SCAN single point with density of states (8 atoms, 10×10×10 k-mesh, 18×18×18 k-mesh for the density of states, spin-polarised): 68 s on 16 vCPUs (AMD EPYC)."]}}